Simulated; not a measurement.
{"formula": "CeOF", "space_group": "R-3m", "property": "refractive index and optical absorption", "method": {"name": "r²SCAN+U by independent particles, moved to HSE06's gap, without excitons, local fields, phonons or spin–orbit coupling", "program": "dft", "known_error": "We have no test on magnets, and in our tests on 54 other crystals with direct gaps over 1.2 eV, it missed the refractive index measured below the gap by 3% on average."}, "notes": ["Spin–orbit coupling, which is left out, splits a partly filled f shell, and may change the gap and this spectrum markedly.", "The onsets share the error of HSE06's gap. We have no test on such magnets, and in our tests on 44 magnetic insulators of 3d metals HSE06 missed the measured gap by 0.7 eV on average.", "Coordinates of k are in the reciprocal axes of the conventional cell.", "The remaining notes are on the crystal's structure and ground state.", "In our tests on UO₂, CeO₂ and CeF₃, the gap in r²SCAN+U was about 1 to 3 eV too narrow (against the measured gaps in Chen and Kaltsoyannis, J. Phys. Chem. C 126, 11426, 2022; Lukens et al., Chemical Science, 2023; and Itoh et al., Journal of Luminescence, 2009).", "r²SCAN+U can choose the wrong magnetic order, or give one to a crystal that really has none."], "caution": "Some of these results are doubtful; see the notes after them.", "structure": {"cell": {"a": 4.001, "c": 20.091}, "sites": [["Ce", "6c", 0, 0, 0.2416], ["O", "6c", 0, 0, 0.1227], ["F", "6c", 0, 0, 0.3704]], "relaxed_in": "r²SCAN+U (U = 1 eV on Ce)", "starting_structure": "a calculated one from the Open Quantum Materials Database"}, "values": {"refractive_index_at_long_wavelengths": 1.82, "electronic_permittivity": 3.31, "refractive_index_at_589_nm": 1.85, "refractive_index_at_589_nm_by_polarisation": {"across c": 1.86, "along c": 1.83}, "birefringence_at_long_wavelengths": 0.029, "birefringence_at_589_nm": 0.034, "abbe_number": 35, "onset_of_direct_absorption_at_1_per_μm_eV": 3.6, "onset_above_band_gap_eV": 0.19, "onset_of_direct_absorption_at_10_per_μm_eV": 7.24, "direct_absorption_at_589_nm_per_μm": 0, "efficiency_of_an_ideal_solar_cell_0.5_μm_thick_by_direct_absorption_percent": 0.8}, "ground_state": {"method": "r²SCAN+U", "program": "dft", "energy_above_hull_meV_per_atom": 0, "magnetic_order": "ferromagnetic", "kind_of_order_is_decided_in_this_method": false}, "notes_on_the_results": {"notes": ["Every transition is moved up by 2.00 eV, which makes the least direct gap 3.60 eV, as in HSE06. The band gap in HSE06 is 3.41 eV, and without phonons nothing is absorbed between the two.", "The transition across r²SCAN+U's least direct gap, at a point near k = (0.32, 0.31, 1.33), is weak: its Kane energy 2|p|²/m is 0.04 eV, as a mean over polarisations (0.04 across c and 0.03 along c). No transition at that point up to 3.0 eV higher has a mean Kane energy of 1 eV.", "The polarisations' onsets lie close together: their spread, from where one reaches 1 per μm to where all do, is 0.04 eV.", "Up to 11 eV, the mean ε₂, smoothed by 0.1 eV, has 5 peaks, of which the lowest in energy and the most prominent are 0.65 at 3.8 eV, 0.46 at 5.2 eV, 0.46 at 5.9 eV and 2.8 at 8.0 eV.", "The shift exceeds the gap that it corrects, so the strength of the absorption near the edge is uncertain. Where that absorption is strong, the index is uncertain too, even at long wavelengths. In a magnet one shift for all transitions is crude, and those within an ion's own shell, which colour many such crystals, are missing. Its magnetic order, with its orbitals, has less symmetry than the given structure, and so adds to any difference between polarisations. Domains, or warmth, would average that part out. r²SCAN+U misplaces the f levels of Ce, so the transitions from or to them are unreliable.", "The order of its spins splits polarisations that the given structure makes alike, so the spread of the onsets is unsure, and the birefringence may owe something to that order.", "The remaining notes are on the crystal's structure and ground state.", "The magnetic order is undecided, since the lowest states are too close to rank with confidence.", "An order of the f orbitals strains the crystal by up to 0.4% and shifts atoms by up to 0.01 Å, which is averaged out in the structure that is given."]}, "run_times": {"this_property": ["HSE06 single point with band energies, with its SCF unconverged, 2 runs (6 atoms, 81 k-points, bands at 7 k-points, spin-polarised): 42 to 55 s each on 16 vCPUs (Intel Xeon).", "PBEsol+U single point, 2 runs (6 atoms, 30 k-points, spin-polarised): 10 to 76 s each on 4 vCPUs (Intel Xeon).", "PBEsol+U search for the lowest filling of the orbitals (6 atoms, 30 k-points, spin-polarised, light settings): 33 s on 4 vCPUs (Intel Xeon).", "HSE06 single point with band energies (6 atoms, 81 k-points, bands at 7 k-points, spin-polarised): 5.0 min on 16 vCPUs (Intel Xeon).", "r²SCAN+U single point with independent-particle optics, 2 runs (6 atoms, 480 k-points, spin-polarised): 6.8 min (1 k-point for the optics, 34 empty bands) and 36 min (44 empty bands, k·p interpolation between the k-points) on 4 vCPUs (Intel Xeon).", "Together these used 4.7 vCPU-hours."]}}